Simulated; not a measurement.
{"formula": "Fe2GeS4", "space_group": "Pnma", "property": "Bader charges", "method": {"name": "r²SCAN, with Bader's analysis of the density", "program": "our DFT code", "known_error": "In our tests on over 100 crystals, our DFT code's and VASP's mean charges of an element differed by 0.01 e in the median, and by about 0.3 e at most, in perchlorates, where our DFT code's match a calculation with all the electrons."}, "notes": ["A Bader charge is not an oxidation state: in a salt it's usually smaller, and in an alloy it also counts how the atoms share the space.", "Our own script averages the atoms' charges, and gives any maximum of the density on a bond between two like atoms of a non-metal or metalloid to those atoms.", "The remaining notes are on the crystal's structure and ground state.", "A real form can lie above another if it is made at high pressure or temperature. DFT can also misrank two forms, as r²SCAN puts rutile above anatase, and hcp Co above bcc.", "r²SCAN's large moments can open a gap in a chalcogenide or pnictide of Fe, Co or Ni that is really a metal, as FeSe is, though a real gap may also be over twice as wide.", "r²SCAN can choose the wrong magnetic order, or give one to a crystal that really has none."], "caution": "The crystal's structure or ground state is in some doubt; see the notes after the results.", "structure": {"cell": {"a": 12.36, "b": 7.164, "c": 5.915}, "sites": [["Fe", "4a", 0, 0, 0], ["Fe", "4c", 0.2274, 0.25, 0.4912], ["Ge", "4c", 0.4119, 0.25, 0.9199], ["S", "4c", 0.0756, 0.25, 0.7444], ["S", "4c", 0.4072, 0.25, 0.2948], ["S", "8d", 0.1664, 0.5061, 0.2498]], "relaxed_in": "r²SCAN", "starting_structure": "a measured one from the Crystallography Open Database"}, "values": {"mean_charges_e": {"Fe": 1.15, "Ge": 1.38, "S": -0.92}, "mean_basin_volumes_Å3": {"Fe": 11.1, "Ge": 13.0, "S": 23.9}}, "ground_state": {"method": "r²SCAN", "program": "our DFT code", "energy_above_hull_meV_per_atom": 42, "magnetic_order": "antiferromagnetic"}, "notes_on_the_results": {"notes": ["The remaining notes are on the crystal's structure and ground state.", "The crystal lies 42 meV per atom above another structure of this formula, one from our own calculations in space group P-42m."]}, "run_times": {"this_property": ["Our DFT code, r²SCAN single point with Bader charges (28 atoms, 80 k-points, spin-polarised): 2.2 min on 16 vCPUs (AMD EPYC)."]}}